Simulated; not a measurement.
{"material": "amorphous SiO₂/largely crystalline HfO₂ with an oxide layer of 75% Zr and 25% Y", "family": "dipole layers between amorphous silica and largely crystalline hafnia", "design": {"dopant": "Y", "codopant": "Zr", "share": 75}, "added_cations_1e14_per_cm2": {"Y": 1.81, "Zr": 5.44}, "method": "Learned potentials made this structure. NEP89 quenched the two films, and PET-MAD relaxed them, and then, with every mass set to 25 u, melted the middle of the stack at 5000 K, held it at 3200 K for 4.5 ps, cooled it to 1400 K in 9 ps and then to 100 K, and relaxed it. r²SCAN at 500 eV (PAW, Γ point, dipole correction) then relaxed it for up to 12 steps, towards 0.12 eV/Å. Atoms tagged 0 stayed where the potentials put them, and those tagged 2 moved as one body. The undoped stacks' and crystalline oxides' values were calculated beforehand in the DFT code, with the same PAW files. A threshold shift is the vacuum step of a blank, which is the same stack with a layer of HfO₂, less this stack's.", "check_against_measurements": "This method missed its check: for six elements, differences between mean shifts were 0.32 V off, where 0.25 was allowed and predicting no change gives 0.44. That supports a large change's direction, and not its size. The other quantities are unchecked. Measured with Y alone, in other stacks: −0.14 V for 0.1 nm of its oxide, and −0.22 V for 0.7 nm (Zheng et al., IEEE Transactions on Electron Devices, 2022). No measured shift was compared for Zr.", "limits": "There is no silicon channel, gate metal or fixed charge, and the layer was put at the interface by hand. The potentials have no explicit long-range electrostatics. PET-MAD's energies favour large dipoles more than r²SCAN's do, so it probably exaggerates differences between layers. The slab's free faces can set its gap. The melt's height is fixed by an assumed volume for each oxide, which the added thickness mostly repeats.", "note": "This is one small glass. Its step scatters from glass to glass by 0.6 to 1.2 V, depending on the layer, so only the mean of many is a prediction. A state's shares are as the DFT code divides it among the atoms, and another division would give other shares.", "zero_of_the_shifts": "The blank only adds HfO₂ to HfO₂, which should shift nothing, yet its vacuum step lies 0.26 ± 0.05 V from that of the stack with no layer, for an unknown cause. So the zero of these shifts is unsure by about that much, and those from the blank were mostly more negative than the measured ones. This layer's mean shift is negative from the blank and positive from the stack with no layer, so the calculation doesn't show which way it moves a threshold.", "threshold_shift_of_all_cells_V": {"mean": -0.12, "standard_error": 0.061, "cells": 127, "mean_from_the_stack_with_no_layer": 0.141}, "r2SCAN": {"vacuum_step_hafnia_less_silica_eV": -1.245, "slab_gap_eV": 4.212, "highest_filled_state_shares": {"Si": 0.04, "O": 0.94, "Hf": 0.0, "Zr": 0.0, "Y": 0.01}, "lowest_empty_state_shares": {"Si": 0.0, "O": 0.32, "Hf": 0.13, "Zr": 0.55, "Y": 0.0}, "threshold_shift_V": -0.837, "largest_force_left_eV_per_angstrom": 0.092, "dopants": {"Y": {"effective_coordination_number": 4.6, "oxygen_bond_angstrom": 2.222, "share_of_its_oxygens_on_Si": 0.89, "share_of_its_oxygens_on_Hf": 0.11}, "Zr": {"effective_coordination_number": 5.32, "oxygen_bond_angstrom": 2.088, "share_of_its_oxygens_on_Si": 0.21, "share_of_its_oxygens_on_Hf": 0.79}}, "Si_O_Si_bridges": 41, "oxygens_on_one_Si": 14, "O_O_bonds": 0}, "structure_from_the_learned_potentials": {"cell_angstrom": [10.5, 10.5, 29.0], "elements": "Si Si Si O O Si O Si O O O O O Si O Si O Si O O O Si O O Si O O O O O Si Si Si O Si Si O Si O O O O Si O Si O O O O O Si Si O O O Si Si O O O Si O O Si O O O O O O O O Hf O O O Hf O O O O O O O O O O O Hf Hf O O O O Hf O Hf Hf Hf Hf Hf O O O O Hf O Hf O Hf Hf O O O O Hf O O Hf O Hf Hf Hf O O Hf Hf O Hf Hf O O O O Hf O O O O O O O O O O Zr Zr O O O O O O O O Y O Zr O Y Zr O O Zr O Zr O", "tags": "10000010011110101010001000001111110011000001101000111111111011110110100012221221221222211111122111212121121212221121112221122111221221211122122111111111111111111111111", "positions_angstrom": [[4.646, 5.176, 11.454], [4.351, 6.326, 8.74], [2.448, 8.462, 7.891], [2.838, 4.144, 6.051], [7.627, 9.33, 5.193], [5.653, 1.527, 7.64], [3.941, 9.996, 10.888], [7.677, 0.293, 5.888], [6.146, 0.677, 6.321], [0.456, 4.076, 13.088], [7.505, 6.723, 12.625], [4.003, 6.191, 10.332], [4.678, 5.843, 12.96], [7.079, 5.138, 5.993], [8.17, 10.07, 11.723], [1.261, 4.443, 6.301], [1.402, 3.745, 10.349], [0.442, 7.311, 6.242], [2.881, 1.599, 9.832], [1.574, 8.473, 6.508], [0.241, 3.421, 5.5], [9.214, 2.897, 5.816], [8.766, 4.803, 11.904], [8.537, 1.519, 5.157], [8.112, 7.9, 5.823], [5.745, 7.101, 8.582], [7.882, 7.853, 7.444], [10.353, 6.924, 7.692], [9.483, 3.855, 9.613], [0.185, 10.211, 11.533], [0.074, 7.535, 9.207], [9.344, 10.051, 10.581], [7.589, 5.731, 11.322], [0.322, 6.132, 9.997], [7.291, 6.694, 8.433], [4.309, 4.074, 6.73], [8.385, 4.135, 15.363], [4.504, 9.743, 12.372], [3.362, 9.729, 8.239], [4.557, 2.524, 7.042], [8.149, 4.062, 5.432], [8.451, 0.153, 7.305], [8.473, 1.536, 8.174], [9.494, 8.654, 9.756], [3.75, 0.244, 9.486], [7.405, 5.312, 7.585], [1.445, 8.393, 9.164], [3.285, 7.091, 7.805], [7.002, 2.208, 8.244], [9.685, 7.836, 5.389], [5.609, 1.214, 14.413], [1.595, 3.043, 13.623], [7.93, 6.496, 9.906], [3.866, 3.738, 11.311], [8.542, 1.891, 12.862], [8.297, 0.369, 13.172], [0.281, 9.422, 13.01], [9.124, 0.938, 9.648], [0.065, 7.848, 12.918], [4.376, 4.826, 8.164], [2.606, 2.804, 10.899], [6.202, 4.93, 11.057], [1.52, 10.041, 13.875], [0.355, 4.597, 9.378], [0.984, 4.418, 7.92], [5.17, 0.728, 8.931], [0.915, 2.233, 14.878], [9.368, 2.627, 7.414], [5.586, 5.304, 15.692], [7.318, 6.586, 5.259], [1.026, 5.926, 5.663], [5.529, 4.662, 5.804], [3.82, 8.252, 18.632], [3.755, 6.419, 22.021], [6.242, 1.173, 23.78], [3.755, 9.919, 22.022], [6.531, 2.936, 19.51], [6.284, 6.42, 21.823], [1.037, 6.415, 21.844], [2.122, 7.864, 19.588], [6.241, 4.671, 23.777], [3.442, 1.165, 23.84], [5.169, 1.169, 19.686], [8.682, 8.167, 23.843], [0.996, 4.666, 23.8], [6.242, 8.176, 23.773], [9.011, 2.912, 22.028], [2.143, 4.923, 19.554], [0.6, 0.125, 15.817], [3.786, 4.562, 18.475], [7.479, 8.038, 19.461], [10.423, 3.024, 17.986], [7.386, 8.113, 15.085], [6.284, 9.926, 21.819], [2.293, 6.416, 23.423], [4.815, 6.405, 18.45], [0.634, 6.422, 19.764], [1.021, 9.745, 19.658], [10.129, 1.164, 22.323], [2.906, 8.857, 15.022], [7.534, 9.917, 23.408], [10.249, 8.244, 20.237], [1.038, 9.917, 21.842], [5.289, 9.596, 17.931], [2.826, 5.129, 16.754], [2.293, 2.915, 23.423], [0.196, 10.301, 17.885], [10.126, 4.664, 22.326], [7.637, 2.659, 17.713], [7.534, 6.417, 23.41], [2.293, 9.916, 23.424], [9.011, 9.915, 22.026], [0.049, 6.438, 17.93], [10.254, 4.62, 20.266], [6.286, 2.915, 21.82], [1.027, 3.131, 19.676], [9.475, 1.37, 16.194], [0.101, 1.198, 20.068], [7.534, 2.914, 23.409], [3.442, 8.166, 23.84], [4.873, 4.669, 22.304], [6.575, 9.57, 16.184], [6.425, 6.41, 19.746], [1.039, 2.911, 21.841], [3.757, 2.918, 22.024], [10.081, 3.384, 16.029], [6.624, 9.85, 19.586], [7.027, 0.285, 14.282], [4.872, 8.17, 22.302], [4.874, 1.169, 22.303], [4.989, 4.45, 20.179], [0.998, 8.168, 23.8], [8.68, 4.664, 23.841], [2.951, 7.91, 16.909], [10.127, 8.167, 22.325], [7.412, 4.764, 19.398], [9.559, 10.134, 13.95], [0.76, 8.576, 15.771], [0.998, 1.168, 23.8], [8.684, 1.163, 23.842], [2.902, 10.21, 19.007], [9.012, 6.416, 22.031], [3.44, 4.668, 23.838], [7.746, 1.171, 19.864], [1.904, 2.16, 12.25], [9.084, 1.193, 18.266], [5.985, 7.588, 13.732], [7.762, 10.152, 17.743], [5.158, 3.154, 17.769], [2.987, 3.636, 14.131], [2.74, 2.564, 18.607], [4.954, 8.672, 15.299], [5.325, 0.828, 15.99], [3.618, 8.645, 13.12], [0.268, 5.245, 15.425], [9.802, 2.924, 11.501], [5.089, 8.308, 20.253], [1.262, 6.71, 16.437], [2.556, 6.83, 14.647], [9.702, 5.956, 13.552], [3.737, 5.267, 14.888], [4.618, 0.658, 13.256], [5.896, 2.777, 14.444], [3.957, 1.06, 17.909], [2.597, 0.2, 16.271], [6.619, 3.645, 16.108], [5.952, 9.025, 12.397]]}, "structure_after_r2SCAN": {"cell_angstrom": [10.5, 10.5, 29.0], "elements": "Si Si Si O O Si O Si O O O O O Si O Si O Si O O O Si O O Si O O O O O Si Si Si O Si Si O Si O O O O Si O Si O O O O O Si Si O O O Si Si O O O Si O O Si O O O O O O O O Hf O O O Hf O O O O O O O O O O O Hf Hf O O O O Hf O Hf Hf Hf Hf Hf O O O O Hf O Hf O Hf Hf O O O O Hf O O Hf O Hf Hf Hf O O Hf Hf O Hf Hf O O O O Hf O O O O O O O O O O Zr Zr O O O O O O O O Y O Zr O Y Zr O O Zr O Zr O", "tags": "10000010011110101010001000001111110011000001101000111111111011110110100012221221221222211111122111212121121212221121112221122111221221211122122111111111111111111111111", "positions_angstrom": [[4.54, 5.099, 11.397], [4.351, 6.326, 8.74], [2.448, 8.462, 7.891], [2.838, 4.144, 6.051], [7.627, 9.33, 5.193], [5.653, 1.527, 7.64], [4.107, 9.716, 10.728], [7.677, 0.293, 5.888], [6.146, 0.677, 6.321], [0.468, 3.926, 12.881], [7.539, 6.579, 12.666], [3.934, 6.154, 10.302], [4.423, 5.709, 12.898], [7.079, 5.138, 5.993], [7.932, 9.926, 11.579], [1.261, 4.443, 6.301], [1.37, 3.588, 10.294], [0.442, 7.311, 6.242], [2.9, 1.446, 9.874], [1.574, 8.473, 6.508], [0.241, 3.421, 5.5], [9.214, 2.897, 5.816], [8.713, 4.668, 11.822], [8.537, 1.519, 5.157], [8.112, 7.9, 5.823], [5.745, 7.101, 8.582], [7.882, 7.853, 7.444], [10.353, 6.924, 7.692], [9.466, 3.777, 9.578], [-0.042, 10.394, 11.455], [0.082, 7.495, 9.216], [9.169, 10.007, 10.503], [7.538, 5.643, 11.318], [0.296, 6.068, 10.009], [7.291, 6.694, 8.433], [4.309, 4.074, 6.73], [7.927, 3.933, 15.338], [4.332, 9.408, 12.292], [3.362, 9.729, 8.239], [4.557, 2.524, 7.042], [8.149, 4.062, 5.432], [8.451, 0.153, 7.305], [8.473, 1.536, 8.174], [9.475, 8.627, 9.704], [3.819, 0.154, 9.49], [7.405, 5.312, 7.585], [1.451, 8.351, 9.174], [3.285, 7.091, 7.805], [7.002, 2.208, 8.244], [9.685, 7.836, 5.389], [5.342, 1.043, 14.216], [1.473, 2.849, 13.56], [7.894, 6.456, 9.922], [3.812, 3.642, 11.242], [8.3, 1.755, 12.728], [8.02, 0.236, 13.042], [0.09, 9.475, 12.831], [9.012, 0.931, 9.637], [-0.014, 7.938, 12.5], [4.376, 4.826, 8.164], [2.568, 2.669, 10.888], [6.12, 4.9, 11.064], [1.236, 10.073, 13.801], [0.343, 4.516, 9.378], [0.984, 4.418, 7.92], [5.204, 0.712, 8.926], [0.596, 2.107, 14.728], [9.368, 2.627, 7.414], [5.276, 5.328, 15.411], [7.318, 6.586, 5.259], [1.026, 5.926, 5.663], [5.529, 4.662, 5.804], [3.267, 8.104, 18.393], [3.166, 6.262, 21.776], [5.654, 1.016, 23.535], [3.167, 9.762, 21.778], [5.975, 2.756, 19.307], [5.696, 6.262, 21.578], [0.449, 6.258, 21.6], [1.505, 7.678, 19.204], [5.653, 4.514, 23.533], [2.854, 1.008, 23.596], [4.624, 1.015, 19.498], [8.094, 8.01, 23.599], [0.408, 4.509, 23.556], [5.654, 8.019, 23.528], [8.423, 2.755, 21.784], [1.553, 4.776, 19.307], [0.175, -0.013, 15.659], [3.222, 4.39, 18.278], [6.888, 7.893, 19.246], [9.891, 2.897, 17.773], [7.133, 7.957, 15.257], [5.696, 9.769, 21.574], [1.705, 6.259, 23.179], [4.248, 6.238, 18.234], [0.013, 6.258, 19.501], [0.48, 9.58, 19.431], [9.541, 1.007, 22.079], [2.519, 8.666, 14.753], [6.946, 9.76, 23.163], [9.68, 8.087, 19.994], [0.45, 9.76, 21.598], [4.746, 9.461, 17.726], [2.356, 5.018, 16.535], [1.705, 2.758, 23.179], [-0.324, 10.13, 17.672], [9.538, 4.507, 22.081], [7.062, 2.434, 17.526], [6.946, 6.26, 23.166], [1.705, 9.759, 23.18], [8.423, 9.758, 21.782], [-0.509, 6.239, 17.649], [9.666, 4.456, 20.024], [5.698, 2.758, 21.576], [0.477, 2.982, 19.46], [9.054, 1.247, 15.982], [-0.472, 1.043, 19.828], [6.946, 2.756, 23.165], [2.854, 8.009, 23.595], [4.285, 4.512, 22.06], [6.078, 9.411, 16.071], [5.847, 6.254, 19.504], [0.45, 2.754, 21.597], [3.169, 2.761, 21.78], [9.667, 3.251, 15.817], [6.076, 9.725, 19.402], [6.765, 0.118, 14.147], [4.284, 8.013, 22.057], [4.286, 1.012, 22.059], [4.416, 4.295, 19.957], [0.409, 8.011, 23.556], [8.092, 4.506, 23.597], [2.567, 7.68, 16.605], [9.539, 8.01, 22.081], [6.812, 4.602, 19.103], [9.29, 9.991, 13.796], [0.364, 8.432, 15.533], [0.41, 1.011, 23.556], [8.096, 1.006, 23.598], [2.367, 10.042, 18.828], [8.424, 6.259, 21.787], [2.852, 4.511, 23.594], [7.213, 1.036, 19.689], [1.903, 1.981, 12.226], [8.562, 1.054, 18.059], [5.99, 7.123, 13.912], [7.246, 10.024, 17.6], [4.595, 3.003, 17.526], [2.819, 3.449, 14.19], [2.191, 2.407, 18.41], [4.579, 8.368, 15.058], [4.907, 0.648, 15.746], [3.078, 8.612, 12.842], [-0.171, 5.117, 15.164], [9.674, 2.74, 11.417], [4.497, 8.14, 20.017], [0.791, 6.569, 16.248], [1.972, 6.644, 14.313], [10.009, 5.936, 13.118], [3.349, 5.247, 14.726], [4.454, 0.408, 13.036], [5.612, 2.611, 14.26], [3.408, 0.908, 17.679], [2.184, 0.055, 16.174], [6.155, 3.524, 15.961], [5.655, 8.526, 12.537]]}, "run_times": ["melt and quench of 2 cells with the learned potential PET-MAD, 64 runs (167 atoms): 2,131 to 6,857 s each on 4 vCPUs (AMD EPYC, Intel Xeon).", "r²SCAN relaxation, 127 runs (167 atoms): 118 to 1,053 s each on 16 vCPUs (AMD EPYC, Intel Xeon).", "HSE06 single point, 4 runs (167 atoms): 379 to 1,100 s each on 16 vCPUs (AMD EPYC)."]}